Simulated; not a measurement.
{"formula": "Ga3AlN4", "space_group": "P-43m", "property": "surface energy and band edges", "of": {"face": "(1 1 1)", "terminations": ["4 N, with Ga3Al at 0.64 Å beneath it as cut", "Ga3Al, with 4 N at 0.64 Å beneath it as cut"]}, "method": {"name": "r²SCAN on a slab", "program": "dft"}, "notes": ["The cut breaks 8.7 Ga–N (1.95 Å) and 2.9 Al–N (1.89 Å) bonds per nm², for the two new faces together.", "The slab's two sides differ, so its energy and stress are their means, and any pair of numbers is in the order of the terminations.", "The slab is bare and stoichiometric. A learned potential (PET-OMat) chose its cut.", "The remaining notes are on the crystal's structure and ground state.", "The gap in r²SCAN is typically 20 to 30% too narrow, by our tests."], "caution": "Some of these results are doubtful; see the notes after them.", "values": {"mean_surface_energy_J_per_m2": null, "ionisation_energy_eV": null, "electron_affinity_eV": null}, "structure": {"cell": {"a": 4.466}, "sites": [["Ga", "3c", 0, 0.5, 0.5], ["Al", "1a", 0, 0, 0], ["N", "4e", 0.2447, 0.2447, 0.2447]], "relaxed_in": "r²SCAN", "starting_structure": "a calculated one from the Open Quantum Materials Database", "slab": {"atoms": 48, "thickness_A": 15.5, "surface_cell": {"a": 6.32, "b": 6.32, "gamma": 60.0}}}, "ground_state": {"method": "r²SCAN", "program": "dft", "energy_above_hull_meV_per_atom": 12, "magnetic_order": "none"}, "notes_on_the_results": {"notes": ["As cut, the slab has an electric field inside, from a polar cut or from charge that passes between its sides, and it wasn't relaxed. Another termination of this face needn't have one. Such a field tilts a slab's levels, and makes its energy depend on its thickness. So its figures are unreliable, and none is given as a value.", "The remaining notes are on the crystal's structure and ground state.", "Another structure of this formula, one from the Materials Project in space group Pm, lies 8 meV per atom below the crystal."], "on_the_method": {"known_error": "None applies, since it gives no value."}}, "run_times": {"this_property": ["The learned potential PET-OMat, first guess at the structure, which DFT may not use (8 atoms): 11 s on 4 vCPUs (AMD EPYC).", "The learned potential PET-OMat, screening and relaxations of candidate slabs, 5 runs (at most 128 atoms): from 46 s (1 face) to 3.0 min (9 faces) on 16 vCPUs, summing to 8.5 min.", "r²SCAN single point, 17 runs: from 24 s (48 atoms, 20 k-points, cell with vacuum) to 6.0 min (120 atoms, 36 k-points, cell with vacuum) on 16 vCPUs (AMD EPYC), summing to 33 min.", "r²SCAN single point, 10 runs: from 6 s (8 atoms, 160 k-points) to 62 s (8 atoms, 2,106 k-points) on 4 vCPUs (AMD EPYC), summing to 4.4 min.", "r²SCAN relaxation in a fixed cell, 2 runs (12 k-points, cell with vacuum, 4 steps): 14 s (32 atoms) and 23 s (48 atoms) on 16 vCPUs (AMD EPYC).", "r²SCAN single point with band energies (48 atoms, 20 k-points, bands at 26 k-points, cell with vacuum): 48 s on 16 vCPUs (AMD EPYC).", "r²SCAN single point with band energies (8 atoms, 5×5×5 k-mesh, bands at 1 k-point): 6 s on 4 vCPUs (AMD EPYC).", "HSE06 single point (8 atoms, 5×5×5 k-mesh): 8 s on 16 vCPUs (AMD EPYC).", "HSE06 single point (32 atoms, 6 k-points, cell with vacuum): 2.6 min on 16 vCPUs (AMD EPYC).", "Together these used 13 vCPU-hours.", "These runs were for 8 cuts of its faces together."]}}